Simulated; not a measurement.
{"formula": "Y2CuAg", "space_group": "Fm-3m", "property": "plasma frequency and Fermi velocity", "method": {"name": "r²SCAN", "program": "The DFT code and BoltzTraP2 26.3.1", "known_error": "In our tests on 28 metals, its plasma frequencies missed the measured ones by 13% in the median and were mostly too high, most of all in the magnets Fe and FeSn, at 1.7 and 2.6 times the measured."}, "notes": ["BoltzTraP2 interpolated the bands from 511 irreducible k-points. The sums over the Fermi surface are at 300 K, without spin–orbit coupling. The plasma frequency is Drude's, unscreened. All electrons are taken to have one mean free path λ, which isn't calculated. Correlations that make electrons heavier are left out."], "structure": {"cell": {"a": 7.101}, "sites": [["Y", "8c", 0.25, 0.25, 0.25], ["Cu", "4a", 0, 0, 0], ["Ag", "4b", 0.5, 0.5, 0.5]], "relaxed_in": "r²SCAN", "starting_structure": "a calculated one from the Alexandria database"}, "values": {"plasma_frequency_eV": 4.98, "rms_fermi_velocity_1e5_m_per_s": 6.26, "resistivity_times_mean_free_path_1e-16_ohm_m2": 12.7}, "ground_state": {"method": "r²SCAN", "program": "dft", "energy_above_hull_meV_per_atom": 29, "magnetic_order": "none"}, "notes_on_the_results": {"notes": ["On their own k-mesh, these sums have 0.54 states per eV and atom at the Fermi level.", "The remaining notes are on the crystal's structure and ground state.", "Another structure of this formula, one built by analogy with a form of Tb₂CuAg, in space group P4/mmm, lies 18 meV per atom below the crystal."]}, "run_times": {"this_property": ["r²SCAN single point with band energies, 7 runs (4 atoms, 8×8×8 k-mesh): from 8 s (bands at 35 k-points) to 16 s (bands at 511 k-points) on 4 vCPUs (Intel Xeon), summing to 86 s.", "BoltzTraP2, band interpolation and Boltzmann transport, 4 runs (4 atoms, 4 bands): from 6 s (35 irreducible k-points) to 14 s (511 irreducible k-points) on 4 vCPUs (AMD EPYC), summing to 35 s.", "Together these used 8.1 vCPU-minutes."]}}